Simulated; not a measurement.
{"series": "Ions by the loss of Me from InMe2L (L neutral), in the gas", "what_changes": "the ligand L", "about": "These values are gathered from the members' own records, and the series may have further members that aren't given here. A pair of members is compared in the methods that have both. The methods disagree on it if two put it in opposite orders, each by more than any stated margin, and it's otherwise too close to tell if one is within that margin. Signs are counted likewise. A percentage is null where the mean size is within the margin. Agreement between methods doesn't show that they're right.", "quantities": [{"quantity": "the threshold at 0 K of dissociative attachment, with the electron on what is lost, in eV"}, {"quantity": "the threshold at 0 K of dissociative ionisation, in eV", "methods_and_checks": ["A threshold is the least energy that an electron has to bring for the parts at rest, with no barrier or resonance calculated, and a negative one means that the step gives out energy. Single points in PySCF, in a triple-zeta basis with diffuse functions (quadruple zeta for CCSD(T)), on ωB97X-D3(BJ) structures, with a shared spin–orbit shift and, unless the value is vertical, zero-point energy. A member may never have been made. Each ion has the lowest form that any start reached. Other isomers weren't searched for, and may lie lower. The check that follows covers only the members that are marked as within it. On 16 measured thresholds of dissociative ionisation (of halomethanes, three hydrides and three carbonyls), ωB97M-V is off by a mean of 0.25 eV (2.1%), which passes the limit of 3% that was set beforehand, as do its trends."], "members": [{"member": "e⁻ + InMe2(PH3) → InMe(PH3)⁺ + CH3 + 2 e⁻ (L = PH3, phosphine)", "ωB97M-V": 8.05, "PBE0-D3(BJ)": 7.91, "r²SCAN-D4": 7.83, "B2GP-PLYP-D3(BJ)": 7.86, "CCSD(T)": 8.04}, {"member": "e⁻ + InMe2(AsH3) → InMe(AsH3)⁺ + CH3 + 2 e⁻ (L = AsH3, arsine)", "ωB97M-V": 8.1, "PBE0-D3(BJ)": 7.95, "r²SCAN-D4": 7.88, "B2GP-PLYP-D3(BJ)": 7.91, "CCSD(T)": 8.08}, {"member": "e⁻ + InMe2(NH3) → InMe(NH3)⁺ + CH3 + 2 e⁻ (L = NH3, ammine)", "ωB97M-V": 7.88, "PBE0-D3(BJ)": 7.74, "r²SCAN-D4": 7.65, "B2GP-PLYP-D3(BJ)": 7.71, "CCSD(T)": 7.87}, {"member": "e⁻ + InMe2(NMe3) → InMe(NMe3)⁺ + CH3 + 2 e⁻ (L = NMe3, trimethylamine)", "ωB97M-V": 7.74, "PBE0-D3(BJ)": 7.58, "r²SCAN-D4": 7.49, "B2GP-PLYP-D3(BJ)": 7.54, "CCSD(T)": 7.72}, {"member": "e⁻ + InMe2(OH2) → InMe(OH2)⁺ + CH3 + 2 e⁻ (L = OH2, aqua)", "ωB97M-V": 7.98, "PBE0-D3(BJ)": 7.85, "r²SCAN-D4": 7.77, "B2GP-PLYP-D3(BJ)": 7.8, "CCSD(T)": 7.93}], "agreement": {"margin": 0.05, "all methods": {"on_each_member's_sign": {"agree": 5, "disagree": 0}, "on_each_pair's_order": {"agree": 9, "disagree": 0, "too_close_to_tell": 1}}, "PBE0-D3(BJ) against ωB97M-V": {"on_each_member's_sign": {"agree": 5, "disagree": 0}, "on_each_pair's_order": {"agree": 9, "disagree": 0, "too_close_to_tell": 1}, "mean_difference": -0.144, "mean_absolute_difference_as_percent_of_the_mean_size": 1.8, "mean_absolute_difference_in_changes_between_members_as_percent_of_their_mean_size": 7.9}, "r²SCAN-D4 against ωB97M-V": {"on_each_member's_sign": {"agree": 5, "disagree": 0}, "on_each_pair's_order": {"agree": 9, "disagree": 0, "too_close_to_tell": 1}, "mean_difference": -0.226, "mean_absolute_difference_as_percent_of_the_mean_size": 2.8, "mean_absolute_difference_in_changes_between_members_as_percent_of_their_mean_size": 10.1}, "B2GP-PLYP-D3(BJ) against ωB97M-V": {"on_each_member's_sign": {"agree": 5, "disagree": 0}, "on_each_pair's_order": {"agree": 9, "disagree": 0, "too_close_to_tell": 1}, "mean_difference": -0.186, "mean_absolute_difference_as_percent_of_the_mean_size": 2.3, "mean_absolute_difference_in_changes_between_members_as_percent_of_their_mean_size": 7.9}, "CCSD(T) against ωB97M-V": {"on_each_member's_sign": {"agree": 5, "disagree": 0}, "on_each_pair's_order": {"agree": 9, "disagree": 0, "too_close_to_tell": 1}, "mean_difference": -0.022, "mean_absolute_difference_as_percent_of_the_mean_size": 0.3, "mean_absolute_difference_in_changes_between_members_as_percent_of_their_mean_size": 10.1}}}, {"quantity": "the threshold at 0 K of dissociative attachment, with the electron on what remains, in eV"}]}